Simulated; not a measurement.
{"formula": "Fe3Ni5", "space_group": "Cmmm", "property": "magnetocrystalline anisotropy and orbital moments", "method": {"name": "r²SCAN with spin–orbit coupling, in the projected form, by second variation, summed by tetrahedra", "program": "dft", "known_error": "On 20 ferromagnetic metals in our tests, given their measured structures and orders, it had the measured easy direction for 16 and the anisotropy constant within a factor of two for 10, but another order can reverse its sign. r²SCAN has no unique form for spins that can tilt. On 60 random magnets with small cells, in the DFT code but with smearing, older PAW data and coarser k-meshes, the spin–orbit part in its multicollinear form, which we trust less, differed from the projected form's by a median of 21%, and had the other sign for 6. In the projected form, second variation came within 10% of self-consistent runs for 56 of the 58 of those that had both."}, "notes": ["The anisotropy field is 2K/M, the magnetic hardness is √(K/μ₀M²), and the bound on the energy product is for a coercivity as large as that field.", "The anisotropy is for 0 K, and includes the dipolar energy. We haven't tested the orbital moments against measurements.", "An element's sites are numbered as they come in the structure.", "The remaining notes are on the crystal's structure and ground state.", "r²SCAN puts the magnetic metals Cr, Fe and Co too low in energy beside many of their compounds, so one that has been made can seem unstable, most of all where that element is among its competing phases.", "r²SCAN can give a metal moments that are too large, or that the real one lacks, and can choose the wrong order."], "caution": "Some of these results are doubtful; see the notes after them.", "structure": {"cell": {"a": 7.062, "b": 7.113, "c": 3.51}, "sites": [["Fe", "2a", 0, 0, 0], ["Fe", "4j", 0, 0.2541, 0.5], ["Ni", "2b", 0.5, 0, 0], ["Ni", "4e", 0.25, 0.25, 0], ["Ni", "4h", 0.2502, 0, 0.5]], "relaxed_in": "r²SCAN", "starting_structure": "a calculated one from the Alexandria database"}, "values": {"anisotropy_constant_MJ_per_m3": 0.049, "anisotropy_energy_meV_per_magnetic_atom": 0.0034, "easy_axis": "c", "hard_axis": "b", "direction_is_clear_of_the_k_point_error": true, "anisotropy_field_T": 0.074, "magnetic_hardness_parameter": 0.15, "bound_on_the_energy_product_kJ_per_m3": 93, "spin_magnetisation_T": 1.65, "orbital_moments_μB": {"spins along c": {"Fe1": 0.041, "Fe2": 0.053, "Ni1": 0.049, "Ni2": 0.044, "Ni3": 0.045}, "spins along a": {"Fe1": 0.054, "Fe2": 0.051, "Ni1": 0.053, "Ni2": 0.043, "Ni3": 0.043}}}, "ground_state": {"method": "r²SCAN", "program": "dft", "energy_above_hull_meV_per_atom": 13, "magnetic_order": "ferromagnetic"}, "notes_on_the_results": {"notes": ["Spin–orbit coupling is added to the collinear state by second variation. In r²SCAN the spin moments within atomic spheres are Fe1 2.91, Fe2 3.10, Ni1 0.87, Ni2 0.81, Ni3 0.79 μB. The magnetic atoms are taken to be those of Fe1, Fe2, Ni1, Ni2 and Ni3.", "The easiest direction is c. Spins along a cost 0.0034 meV per magnetic atom more, and along b, the hardest, 0.0263. The barrier between the first two is K = 0.049 MJ/m³, to within about 0.021 from the k-points and how they are summed.", "In meV per magnetic atom, the energy along a less that along c is made of −0.0067 from spin–orbit coupling in second variation with smearing, −0.0002 from removing the smearing and +0.0102 from the dipolar fields between the atoms (without a sample's shape). Half the change in each element's spin–orbit energy is Fe −0.0292, Ni +0.0230. That splits what two elements cause together equally between them, and would add up to the first part if second order were exact.", "Orbital moments are means over a site's atoms, projected on orthogonalised (Löwdin) atomic orbitals, in second variation, and positive where parallel to the atom's spin.", "The elements' parts nearly cancel, so second variation may be far off a self-consistent result.", "The dipolar part is summed over the spin density of the run without spin–orbit coupling. It leaves out each atom's field on itself, taking an atom to be all the points that lie nearest to it. With touching spheres as the atoms, it would be +0.0100 meV per magnetic atom, in place of +0.0102.", "In its projected form, r²SCAN sees the spin density only along the direction that is being tested, so a tilt of the spins away from that direction has no exchange field.", "The finest k-mesh has 3,456 points. The directions' energies are summed on it by tetrahedra, which have no smearing but converge more slowly with the k-mesh. The density, the spin and orbital moments and the elements' shares have a Gaussian smearing of 0.1 eV. The PAW data and the cutoff, of 561 eV, are the defaults of the DFT code."]}, "run_times": {"this_property": ["r²SCAN single point (8 atoms, 432 k-points, spin-polarised): 49 s on 4 vCPUs (Intel Xeon).", "NumPy and SciPy, dipolar sum over the spin density: 7 s on 4 vCPUs (Intel Xeon).", "r²SCAN single point with force-theorem magnetic anisotropy, continued from the converged state (8 atoms, 432 k-points, 3,456-point k-mesh for the non-self-consistent bands, spin-polarised): 8.8 min on 4 vCPUs (Intel Xeon).", "Together these used 39 vCPU-minutes."]}}